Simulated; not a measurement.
{"formula": "Co2Ni3Pt2", "space_group": "C2/m", "property": "orbital make-up of the electronic states", "method": {"name": "r²SCAN, with Löwdin's projections of the states", "program": "our DFT code", "known_error": "In our tests on 61 crystals, our DFT code and VASP agreed within 0.05 eV on a centre and 1 point on a share nine times in ten, but another choice of orbitals often changes a share by 10 to 60% of itself, and typically moves a centre by 0.1 eV, or by 0.3 for an early metal's d and 0.7 for a metal's p."}, "notes": ["Our DFT code projects the states on free atoms' orbitals, made orthogonal by Löwdin's method, and our own script averages over energy, so counts and shares are approximate.", "A shell's centre is the mean energy of the middle 80% of its filled states, over all its element's atoms, and its marks are the means around their 10% and 90% points. Its count includes its share of the bonds, so a formally empty shell has one too.", "Energies are from the Fermi level, and states are counted down to −12 eV. A shell may have gaps between its marks, so its centre is a mean and needn't be a level. Weight in a distant band can pull a mark far out, and the centre too.", "Densities of states are of both spins, and are converged to about 5%, except beside narrow peaks and in dips. Those at the Fermi level are averaged over about 0.1 eV, so beside a steep edge they take in its tail.", "The rest of the states lies in shells that aren't named, such as most elements' outer s, or in no orbital, as between the atoms. Most metals' empty p shells aren't projected on, so their neighbours' counts and shares take in part of that weight.", "These states are calculated without spin–orbit coupling, which would split Pt 5d.", "The remaining notes are on the crystal's structure and ground state.", "r²SCAN puts the magnetic metals Cr, Fe and Co too low in energy beside many of their compounds, so one that has been made can seem unstable, most of all where that element is among its competing phases.", "r²SCAN can give a metal moments that are too large, or that the real one lacks, and can choose the wrong order."], "values": {"filled_shells": {"Co 3d": {"electrons_per_atom": 7.7, "centre_eV": -2.86, "lower_mark_eV": -5.3, "upper_mark_eV": -0.8}, "Ni 3d": {"electrons_per_atom": 8.8, "centre_eV": -2.18, "lower_mark_eV": -4.4, "upper_mark_eV": -0.7}, "Pt 5d": {"electrons_per_atom": 9.0, "centre_eV": -4.07, "lower_mark_eV": -6.0, "upper_mark_eV": -1.2}}, "states_at_the_fermi_level_per_eV_per_atom": 0.73, "mean_states_per_eV_per_atom_in_ranges_from_the_fermi_level": {"−1.5 to 0 eV": 1.45, "−0.3 to 0 eV": 0.79, "0 to 0.3 eV": 0.9, "0 to 1.5 eV": 0.83}, "shares_at_the_fermi_level_percent": {"Ni 3d": 48, "Co 3d": 28, "Pt 5d": 13, "the rest": 11}, "states_at_the_fermi_level_per_eV_per_atom_of_its_element": {"Co 3d": 0.72, "Ni 3d": 0.82, "Pt 5d": 0.34}}, "structure": {"cell": {"a": 8.092, "b": 3.654, "c": 5.832, "beta": 99.35}, "sites": [["Co", "4i", 0.149, 0, 0.4303], ["Ni", "2a", 0, 0, 0], ["Ni", "4i", 0.2878, 0, 0.855], ["Pt", "4i", 0.4267, 0, 0.2771]], "relaxed_in": "r²SCAN", "starting_structure": "a calculated one from the Alexandria database"}, "ground_state": {"method": "r²SCAN", "program": "our DFT code", "energy_above_hull_meV_per_atom": 20, "magnetic_order": "ferromagnetic"}, "notes_on_the_results": {"notes": ["Within 1.5 eV of the Fermi level the density of states, per eV and atom and averaged over about 0.1 eV, is highest (2.25) at −1.35 eV. Within 1.5 eV of the Fermi level it is lowest (0.33) at the upper end of that range."]}, "run_times": {"this_property": ["Our DFT code, r²SCAN single point with density of states (7 atoms, 726 k-points, 4,800-point k-mesh for the density of states, spin-polarised): 95 s on 16 vCPUs (AMD EPYC)."]}}